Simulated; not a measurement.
{"formula": "CaAuAs", "space_group": "P6_3/mmc", "property": "Seebeck coefficient against doping and temperature", "of": {"carriers": "holes"}, "method": {"name": "Boltzmann equation at a constant relaxation time, on r²SCAN's bands with spin–orbit coupling", "program": "The DFT code and BoltzTraP2 26.3.1", "known_error": "In our tests on six undoped semimetals at 300 K, it had the wrong sign in four, and missed the measured coefficients by 9 to 177 μV/K. In later tests with the DFT code on ScAs and WSi₂, whose bands overlap by over 1 eV, it had the right signs, and missed their small coefficients by up to 7 μV/K. Our only test on a doped crystal whose bands overlap by over 0.1 eV in r²SCAN was Cu₃SbSe₄, which is really a semiconductor, and there it missed measured coefficients by up to 340 μV/K."}, "notes": ["BoltzTraP2 interpolated the bands from 395 k-points that symmetry leaves distinct, and misses further points near the edges by about 3 meV.", "Each mass is that of one parabolic band with as many holes and the same conductivity or Seebeck coefficient. Those are of the holes alone, and count the undoped crystal's own among them.", "The values without an axis are for grains of all orientations side by side.", "While one sign of carrier conducts, the coefficient depends on how the relaxation time changes with energy, and not on its length. The second set of values has scattering in proportion to the density of states, which in doped crystals missed measurements by more, nearly always falling short, and sometimes had the wrong sign. Among undoped semimetals it had the measured sign in CoSi, NbP, NbAs, TaAs and ScAs, but on r²SCAN's bands not in Fe₂VAl.", "Doping only moves the Fermi level in the static crystal's bands, which is crude at 10²¹ per cm³. Phonon drag and polarons are left out, and whether the crystal can be so doped or so heated isn't calculated."], "caution": "Some of these results are doubtful; see the notes after them.", "structure": {"cell": {"a": 4.411, "c": 7.968}, "sites": [["Ca", "2a", 0, 0, 0], ["Au", "2c", "1/3", "2/3", 0.25], ["As", "2d", "1/3", "2/3", 0.75]], "relaxed_in": "r²SCAN", "starting_structure": "a calculated one from the Alexandria database"}, "values": {"net_doping_per_cm3": [1e+18, 1e+19, 1e+20, 1e+21], "seebeck_coefficient_microvolt_per_K": {"300 K": [29, 30, 21, 14], "600 K": [17, 20, 29, 29], "900 K": [6, 8, 24, 44]}, "seebeck_coefficient_with_scattering_by_density_of_states_microvolt_per_K": {"300 K": [10, 12, 12, -3], "600 K": [3, 5, 11, -4], "900 K": [3, 4, 8, -3]}, "seebeck_coefficient_by_axis_microvolt_per_K": {"a": {"300 K": [30, 30, 20, 15], "600 K": [17, 19, 29, 30], "900 K": [6, 8, 23, 45]}, "c": {"300 K": [14, 16, 25, 9], "600 K": [26, 27, 34, 14], "900 K": [14, 16, 28, 15]}}, "conductivity_over_relaxation_time_1e18_per_ohm_m_s": {"300 K": [26, 26, 33, 62], "600 K": [28, 28, 33, 63], "900 K": [32, 32, 34, 65]}, "conductivity_over_relaxation_time_by_axis_1e18_per_ohm_m_s": {"a": {"300 K": [36, 38, 48, 90], "600 K": [40, 41, 47, 92], "900 K": [45, 46, 49, 94]}, "c": {"300 K": [3.6, 3.6, 4.4, 7.0], "600 K": [3.8, 3.9, 4.5, 7.0], "900 K": [4.2, 4.2, 4.6, 6.9]}}, "undoped_seebeck_coefficient_microvolt_per_K": {"300 K": 29, "600 K": 17, "900 K": 6}, "undoped_seebeck_coefficient_with_scattering_by_density_of_states_microvolt_per_K": {"300 K": 10, "600 K": 3, "900 K": 3}, "undoped_seebeck_coefficient_by_axis_microvolt_per_K": {"a": {"300 K": 30, "600 K": 17, "900 K": 5}, "c": {"300 K": 14, "600 K": 25, "900 K": 14}}, "undoped_conductivity_over_relaxation_time_1e18_per_ohm_m_s": {"300 K": 25, "600 K": 28, "900 K": 32}, "undoped_conductivity_over_relaxation_time_by_axis_1e18_per_ohm_m_s": {"a": {"300 K": 36, "600 K": 40, "900 K": 45}, "c": {"300 K": 3.6, "600 K": 3.8, "900 K": 4.2}}, "undoped_carriers_of_each_sign_per_cm3": {"300 K": 4.5e+19, "600 K": 6.2e+19, "900 K": 9.2e+19}, "fermi_level_below_the_valence_band_top_eV": {"300 K": [0.06, 0.07, 0.13, 0.58], "600 K": [0.06, 0.06, 0.13, 0.57], "900 K": [0.06, 0.07, 0.12, 0.56]}, "conductivity_mass_in_electron_masses": {"300 K": [0.084, 0.086, 0.12, 0.45], "600 K": [0.11, 0.12, 0.14, 0.44], "900 K": [0.15, 0.15, 0.17, 0.44]}, "seebeck_mass_in_electron_masses": {"300 K": [0.43, 0.42, 0.32, 0.48], "600 K": [0.38, 0.38, 0.33, 0.49], "900 K": [0.35, 0.35, 0.33, 0.5]}, "highest_power_factor_over_relaxation_time_1e10_W_per_m_K2_s": {"300 K": 2.3, "600 K": 5.4, "900 K": 12}, "doping_at_that_power_factor_per_cm3": {"300 K": 1e+19, "600 K": 1e+21, "900 K": 1e+21}, "seebeck_coefficient_at_that_power_factor_microvolt_per_K": {"300 K": 30, "600 K": 29, "900 K": 44}, "overlap_of_these_bands_eV": 0.29}, "ground_state": {"method": "r²SCAN", "program": "dft", "energy_above_hull_meV_per_atom": 0, "magnetic_order": "none"}, "notes_on_the_results": {"notes": ["The undoped crystal's own electrons and holes change the coefficient by 10 μV/K or more up to 10²⁰ per cm³ at 300 K, up to 10²⁰ at 600 K and up to 10²⁰ at 900 K, and the second set's often at heavier doping and lower temperature too. Those values hang on the overlap, and on giving electrons and holes the same relaxation time. r²SCAN can close a real gap.", "The bands have an overlap of 0.29 eV, against an overlap of 0.34 eV without spin–orbit coupling. A narrow gap or an overlap can change much with the method, and these results with it.", "Within 0.3 eV of their top, the valence bands have maxima at a point near k = (0.04, 0.03, 0) (6 valleys). Here k is in the reciprocal axes of the conventional cell. Valleys with a barrier of under 15 meV between them count as one.", "If the real crystal has a gap, even HSE06 may leave it too narrow or closed, since the structure was relaxed without one, which can move the bonds that set it.", "The undoped values hang on the overlap, and the coefficient above all on the assumption that electrons and holes have the same relaxation time.", "The highest power factor is sought among the dopings of 10¹⁷ to 10²¹ per cm³ that give the coefficient the carriers' own sign, and leave the Fermi level within 0.5 eV of the overlap. At 600 and 900 K it is still rising at one of those limits. At 300, 600 and 900 K its coefficient is under 100 μV/K in size, so the carriers' own conduction of heat would leave a poor thermoelectric.", "The remaining notes are on the crystal's structure and ground state.", "The crystal's relaxation began in space group P6_3mc with 6 atoms in the primitive cell, and ended within 0.03 Å of the higher symmetry of space group P6_3/mmc."]}, "run_times": {"this_property": ["r²SCAN+SOC single point with band energies, 4 runs (6 atoms, 600 k-points): from 13 s (bands at 62 k-points) to 30 s (bands at 36 k-points) on 16 vCPUs, summing to 84 s.", "BoltzTraP2, band interpolation and Boltzmann transport (6 atoms, 6 bands, 395 irreducible k-points): 33 s on 4 vCPUs (AMD EPYC).", "BoltzTraP2, band interpolation and search for valleys (6 atoms, 6 bands, 395 irreducible k-points): 28 s on 4 vCPUs (AMD EPYC).", "Together these used 26 vCPU-minutes."]}}